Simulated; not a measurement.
{"formula": "LiCuMgS2", "space_group": "Pccm", "property": "band gap", "method": {"name": "HSE06, without phonons or spin–orbit coupling, but for the values that name the coupling", "program": "dft", "known_error": "In our tests on 80 compounds of Cu or Ag, HSE06 missed the measured gap by 0.35 eV on average, and was usually too narrow."}, "notes": ["Coordinates of k are in the reciprocal axes of the conventional cell."], "values": {"band_gap_eV": 3.2, "gap_type": "indirect", "valence_top_at": "zone-boundary point k = (0, 0.5, 0)", "conduction_bottom_at": "Γ", "least_direct_gap_eV": 3.44, "least_direct_gap_at": "Γ", "band_gap_with_spin_orbit_eV": 3.18}, "structure": {"cell": {"a": 5.349, "b": 5.668, "c": 6.347}, "sites": [["Li", "2e", 0, 0, 0.25], ["Cu", "2d", 0.5, 0, 0], ["Mg", "2h", 0.5, 0.5, 0.25], ["S", "4q", 0.2326, 0.2767, 0]], "relaxed_in": "r²SCAN", "starting_structure": "a calculated one from the Alexandria database"}, "ground_state": {"method": "r²SCAN", "program": "dft", "energy_above_hull_meV_per_atom": 87, "band_gap_eV": 2.36, "magnetic_order": "none"}, "notes_on_the_results": {"notes": ["The gap with spin–orbit coupling is HSE06's, less the 0.02 eV that the coupling takes from the gap in r²SCAN on this structure."]}, "run_times": {"this_property": ["HSE06 single point with band energies (10 atoms, 54 k-points, bands at 3 k-points): 7 s on 16 vCPUs (AMD EPYC).", "r²SCAN+SOC single point with band energies (10 atoms, 48 k-points, with a search for the band edges over many further k-points): 9 s on 16 vCPUs (Intel Xeon).", "Together these used 4.3 vCPU-minutes.", "Of these, the runs added for a study of the band edges with spin–orbit coupling (methods run: r²SCAN+SOC) used 2.4 vCPU-minutes.", "A calculation may also rest on runs that weren't added for it."]}}